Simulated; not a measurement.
{"formula": "Mg4Ag2Zn", "space_group": "R-3m", "property": "relaxed structure and formation energy", "method": {"name": "r²SCAN", "program": "dft", "known_error": "On alloys and other crystals with few anions or none in our tests, it missed measured formation enthalpies by 0.05 eV per atom and volumes by 1.5% on average. Its competing phases and elements may have used any of our builds. Put on one zero, their energies agreed within 0.13 meV per atom in nine of ten, but about one magnetic run in fifty ended in another state."}, "notes": ["A learned potential took the relaxation's first steps, and DFT finished it. No distortion of lower symmetry was looked for, except any that an order of spins or orbitals brings, so the crystal may be unstable against one.", "The hull is built from a list of measured and predicted phases of these elements, in the same method. Most of those were relaxed by a learned potential and then loosely by DFT, which in a few left the potential's cell as it was.", "In our tests the cohesive energies of 22 transition metals missed by 0.4 eV per atom on average, and a compound carries its elements' errors in proportion.", "The states at the Fermi level are averaged over about 0.1 eV.", "A label such as Mg1 counts that element's sites, in the structure's order.", "The formation energy is relative to hcp Mg, fcc Ag and hcp Zn.", "Our list of phases has no other structure of this formula, so none was compared."], "structure": {"cell": {"a": 4.619, "c": 22.3}, "sites": [["Mg", "6c", 0, 0, 0.1283], ["Mg", "6c", 0, 0, 0.38], ["Ag", "6c", 0, 0, 0.2538], ["Zn", "3a", 0, 0, 0]], "relaxed_in": "r²SCAN", "before_relaxation": {"source": "a calculated one from the Alexandria database", "space_group": "R-3m", "cell": {"a": 4.657, "c": 22.473}, "sites": [["Mg", "6c", 0, 0, 0.129], ["Mg", "6c", 0, 0, 0.3807], ["Ag", "6c", 0, 0, 0.2534], ["Zn", "3a", 0, 0, 0]]}}, "values": {"formation_energy_eV_per_atom": -0.104, "energy_above_hull_meV_per_atom": 65, "cohesive_energy_eV_per_atom": 2.11, "band_gap_eV": 0.0, "states_at_fermi_level_per_eV_per_atom": 0.29, "unenhanced_sommerfeld_coefficient_mJ_per_K2_per_mol_of_atoms": 0.68, "density_g_per_cm3": 4.57, "volume_Å3_per_atom": 19.62, "magnetic_order": "none", "dimensions_of_bonding": 3, "is_polar": false, "nearest_neighbours_Å": {"Mg–Ag": 2.77, "Mg–Zn": 2.86}, "neighbours": {"Mg1": "4 Ag (1 at 2.80 and 3 at 2.88 Å), 1 Zn at 2.86 Å and 6 Mg (3 at 3.17 and 3 at 3.23 Å)", "Mg2": "4 Ag (3 at 2.77 and 1 at 2.81 Å), 3 Zn at 2.86 Å and 3 Mg at 3.23 Å", "Ag": "8 Mg at 2.77 to 2.88 Å and 3 Zn at 3.20 Å", "Zn": "8 Mg at 2.86 Å and 6 Ag at 3.20 Å"}, "lowest_mixture_of_other_formulas": [{"formula": "Mg2Ag", "space_group": "Fd-3m", "share_of_atoms": 0.643, "formation_energy_eV_per_atom": -0.16, "structure_is_from": "Alexandria"}, {"formula": "MgZn2", "space_group": "P6_3/mmc", "share_of_atoms": 0.214, "formation_energy_eV_per_atom": -0.165, "structure_is_from": "the Materials Project"}, {"formula": "MgAg", "space_group": "Pm-3m", "share_of_atoms": 0.143, "formation_energy_eV_per_atom": -0.211, "structure_is_from": "the Materials Project"}], "energy_above_that_mixture_meV_per_atom": 65}, "notes_on_the_results": {"notes": ["No lower state came from starting with parallel spins."]}, "run_times": {"relaxation_and_ground_state": ["The learned potential PET-MAD, first guess at the structure, which DFT may not use (7 atoms): 18 s on 4 vCPUs (AMD EPYC).", "r²SCAN single point, 5 runs (7 atoms): from 7 s (256 k-points, light settings) to 15 s (864 k-points) on 4 vCPUs, summing to 50 s.", "r²SCAN relaxation (7 atoms, 256 k-points, 5 steps): 12 s on 4 vCPUs (Intel Xeon).", "r²SCAN relaxation (7 atoms, 864 k-points, 4 steps): 7 s on 16 vCPUs (AMD EPYC).", "r²SCAN single point with band energies (7 atoms, 392 k-points, bands at 154 k-points): 18 s on 4 vCPUs (Intel Xeon).", "Together these used 8.4 vCPU-minutes."]}}